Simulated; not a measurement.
{"property": "charge levels of a point defect", "host": "fluorite CaF₂", "formula": "CaF2", "space_group": "Fm-3m", "defect": "Y on a site of Ca", "symbol": "Y_Ca", "method": "The defects' values and the gaps are calculated by DFT, and not measured. The main ones are the hybrid HSE06's, with PBE0's and r²SCAN's beside them where those were obtained. The program is the DFT code, a plane-wave PAW code, at 420 eV, with one mean-value k-point in each supercell. In every functional the cell is held at r²SCAN's lattice, and the host's sites and the distances between them are r²SCAN's. At each charge r²SCAN relaxed many starts in the small cell (sites, bonds made or broken, spins and random moves), and the best of those in the main cell. HSE06 then relaxed the best few at the charges that might be stable, with further starts where a carrier might settle on one atom. PBE0, whose gap is wider, relaxed HSE06's lowest states again. Charged cells have Kumagai and Oba's correction (Phys. Rev. B 89, 195205), by our own code, with the static permittivity. Band edges are the perfect crystal's in the same functional, a hybrid's from a coarse mesh plus r²SCAN's change to a fine one, and they aren't shifted to the measured gap. As a check of the size, r²SCAN's lowest structures were relaxed again in the large cell. There is no spin–orbit coupling, dispersion term or vibrational energy. Each run's spin is collinear and fixed. Open shells with no net spin were tried only on dangling bonds in a covalent crystal, or where some moments had turned over by themselves. Holes on separate anions were mostly tried only with parallel spins, so their net spin is undecided.", "known_error": "Against 60 measured levels of pairs, most of them in Si and none a deep one in an oxide, this method's HSE06 missed by 0.09 eV on average and by at most 0.42, so close levels or spins may be in the wrong order, and 14 of the 60 came out metastable or at or beyond a band's edge. Against 18 measured binding energies HSE06 missed by 0.21 eV on average and by at most 0.74, nearly always binding too strongly. Other functionals' values weren't checked against measurements. Levels in wide-gap oxides and nitrides are probably less sure, since they move with the share of exact exchange. The large cell moved about 95% of r²SCAN's levels and bindings by 0.09 eV or less, though it tends to move a layered host's further. Searching 61 defects again, with three times the random moves, found a lower state in HSE06 for 5 of them, by 0.2 to 0.5 eV, and at 7 of 183 stable charges.", "definitions": "Each charge has the lowest sites, shape and spin that were found for it, so a level may join states on unlike sites. Levels are thermodynamic. Stable charges, structures and unlabelled values are HSE06's. A level at or just beyond an edge is of a localised state, and may lie inside the real gap, above all where HSE06's is too narrow. Another functional's values are for the same charges, from its own valence band, and may lie outside its own gap. They're left out where no such state was obtained in it, or its lowest isn't counted. A state isn't counted if a carrier has over 30% of its weight spread on the far half of the atoms, so shallow, hydrogen-like levels are missing, and such a donor or acceptor shows as charged across the gap. Nor is one in which the host breaks down at an extreme charge, by joining its anions with more holes than the parts bring or by further atoms leaving their sites, though most that have a milder charge's shape do count, as do most pairs with v_O at +2. Such states weren't searched in full. A state's energy is its cell's less the perfect cell's, with its electrons exchanged at the valence band's top and no reservoir for its atoms. Its nearest atoms are in Å from its middle. An atom's moment is the spin in its share of the cell, which can be a neighbour's dangling bond's. A small v is a vacancy.", "notes_with_values_in_HSE06_unless_they_name_another_method": ["Some of these results are doubtful; see the notes after them."], "band_gap_eV": {"HSE06": 9.45, "PBE0": 10.22, "r2SCAN": 8.03}, "stable_charges_in_HSE06": [1, -1], "charge_transition_levels": [{"transition": "(+1/-1)", "above_valence_band_eV": {"HSE06": 8.8, "PBE0": 9.2, "r2SCAN": 7.65, "r2SCAN_in_the_large_cell": 7.65}, "below_conduction_band_in_HSE06_eV": 0.65}], "levels_of_metastable_charges_between": [{"transition": "(+1/0)", "above_valence_band_eV": {"HSE06": 8.88, "PBE0": 9.28, "r2SCAN": 7.65, "r2SCAN_in_the_large_cell": 7.66}, "below_conduction_band_in_HSE06_eV": 0.57}, {"transition": "(0/-1)", "above_valence_band_eV": {"HSE06": 8.73, "PBE0": 9.12, "r2SCAN": 7.64, "r2SCAN_in_the_large_cell": 7.64}, "below_conduction_band_in_HSE06_eV": 0.72}], "states": [{"method": "HSE06", "charge": 1, "stable_for_fermi_levels_eV": [0.0, 8.8], "net_spin_μB": 0, "structure": "One Y lies on an 8-fold site of Ca, with 8 F at 2.27 Å.", "energy_eV": {"HSE06": -2040.168}, "of_which_Kumagai_Oba_correction_eV": 0.301, "nearest_atoms": ["Y 0.00 0.00 0.00", "F -1.31 1.31 -1.31", "F 1.31 -1.31 -1.31", "F -1.31 1.31 1.31", "F -1.31 -1.31 1.31", "F 1.31 1.31 -1.31", "F -1.31 -1.31 -1.31", "F 1.31 -1.31 1.32", "F 1.31 1.31 1.31"]}, {"method": "HSE06", "charge": 0, "stable_for_fermi_levels_eV": null, "net_spin_μB": 1, "structure": "One Y lies on an 8-fold site of Ca, with 8 F at 2.30 to 2.39 Å. Its largest moments, in μB, are 0.34 on Y.", "energy_eV": {"HSE06": -2031.29}, "of_which_Kumagai_Oba_correction_eV": 0}, {"method": "HSE06", "charge": -1, "stable_for_fermi_levels_eV": [8.8, 9.45], "net_spin_μB": 0, "structure": "One F lies between the sites, with 1 Y at 2.31 Å, 7 F at 2.43 to 2.67 Å and 4 Ca at 2.49 to 2.77 Å. One Y lies on an 8-fold site of Ca, with 8 F at 2.30 to 2.66 Å. A 4-fold site of F is empty, 2.14 Å from the F and 2.11 Å from the Y. Those two atoms are 2.31 Å apart.", "energy_eV": {"HSE06": -2022.559}, "of_which_Kumagai_Oba_correction_eV": 0.158, "nearest_atoms": ["F 0.42 -1.16 -0.42", "Y 0.42 1.15 -0.42", "Ca 0.47 -1.32 2.07", "Ca -2.07 -1.32 -0.47", "Ca -2.16 1.32 2.16", "F 2.03 0.13 0.87", "F -0.87 0.13 -2.03", "F 1.93 0.11 -1.93", "F -0.79 2.81 0.79", "F 1.83 2.68 0.78", "F -0.78 2.69 -1.83", "F -0.90 -2.84 0.91", "F -0.89 -2.76 -1.96", "F 1.96 -2.77 0.89", "F 1.91 2.78 -1.91", "F 1.94 -2.75 -1.94", "Ca 3.17 -1.36 -0.52", "Ca 0.52 -1.36 -3.18", "F -0.85 0.00 3.64", "F -3.64 0.00 0.85", "Ca 0.52 -3.98 -0.52"], "next_state_found": {"method": "HSE06", "higher_by_eV": {"HSE06": 0.08}, "net_spin_μB": 0, "structure": "One F lies between the sites, with 5 Ca at 2.42 to 2.74 Å and 7 F at 2.49 to 2.64 Å. One Y lies on an 8-fold site of Ca, with 7 F at 2.28 to 2.55 Å. A 4-fold site of F is empty, 2.18 Å from the F and 2.22 Å from the Y. Those two atoms are 4.40 Å apart."}}], "search": {"charges_tried": [-3, -2, -1, 0, 1], "r2SCAN_relaxations_in_the_small_cell": 369, "r2SCAN_relaxations_in_the_main_cell": 31, "HSE06_relaxations": 13}, "host_crystal": {"lattice": "relaxed in r²SCAN", "primitive_cell_Å": ["2.7193 -2.7193 0.0000", "-2.7193 0.0000 -2.7193", "2.7193 2.7193 0.0000"], "atoms_Å": ["Ca 0.0000 0.0000 0.0000", "F 1.3596 -1.3596 -1.3596", "F 1.3596 1.3596 -1.3596"], "static_permittivity_in_r2SCAN_xx_yy_zz": [7.2, 7.2, 7.2], "supercells": {"small": {"atoms": 72, "nearest_image_Å": 10.2}, "main": {"atoms": 120, "nearest_image_Å": 12.8, "matrix": [[-4, -3, -1], [-2, 2, 1], [-2, -3, -4]], "k_point": [0.23, -0.23, 0.25]}, "large": {"atoms": 240, "nearest_image_Å": 16.3}}}, "notes_on_the_results": {"notes_with_values_in_HSE06_unless_they_name_another_method": ["Y_Ca(-1) has more of the host's atoms off their sites than at +1, so its further carriers may be held by the rearranged host as much as by the defect.", "In HSE06 the host traps a hole by itself, 0.40 eV from the band's edge, so a further one that a defect holds no more than 0.05 eV deeper isn't counted."]}, "run_times": ["search of many r²SCAN relaxations, four at a time, in the small cell, 5 runs (72 atoms): 592 to 3,424 s each on 16 vCPUs (AMD EPYC).", "r²SCAN relaxation, in the main cell, 32 runs: 32 to 396 s each on 8 vCPUs (AMD EPYC).", "HSE06 band edges, in the primitive cell (3 atoms): 7 s on 32 vCPUs (AMD EPYC).", "r²SCAN band edges, in the primitive cell, 2 runs (3 atoms): 5 to 17 s each on 32 vCPUs (AMD EPYC).", "HSE06 relaxation, in the main cell, 14 runs: 5 to 12 s each on one H100.", "r²SCAN relaxation, in the large cell, 4 runs: 4 to 10 s each on one H100.", "PBE0 relaxation, in the main cell, 4 runs: 5 to 7 s each on one H100.", "PBE0 band edges, in the primitive cell (3 atoms): 6 s on 32 vCPUs (AMD EPYC)."]}